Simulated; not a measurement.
{"step": "Ni(CH2CHCH2)2* → Ni(CH2CHCH2)(CH2CHCH)* + H*", "covered_by": "I*, 5 in the cell, or 4.8 a nm²", "face": "δ-Ni₂Si(100)", "about": "Part of a network of reactions for the thermal atomic layer deposition of Ni2Si on itself. The slab was cut from the crystal at rev-vdW-DF2's lattice (a = 5.016, b = 3.715, c = 7.040 Å), and is 6.9 Å thick, with its lowest 44% of atoms held and Ni outermost. In rev-vdW-DF2 it had the lowest surface energy, by only 1 to 3%, of 57 endings of 9 low-index faces that aren't polar, each in its smallest cell, at chemical potentials midway between those of the film's equilibria with its two neighbouring solids. In rev-vdW-DF2's tests of this slab with Cl, CO and an adatom, a finer k-mesh than the energies' moved an energy of adsorption by up to 0.007 eV (0.5%), a wider cell (where the site was the same) by 0.009 eV (0.7%), and more held layers by 0.07 eV (5.0%), where the percentages are of those energies' mean size. The film is taken to be this form of the crystal, though it may grow in another, or be amorphous.", "method": "Plane-wave PAW DFT in our DFT code. rev-vdW-DF2 made the structures and vibrations, from starts that learned potentials proposed, and r²SCAN+rVV10, optB88-vdW and RPBE are single points on those structures. optB88-vdW is close kin to rev-vdW-DF2, so their agreement shows little. RPBE has no dispersion, so it binds large fragments too weakly, to the slab and to each other. A star marks what is adsorbed. Energies are electronic, with no zero-point energy unless they say so. PET-MAD ran with D3 dispersion. The slab is Ni48Si24, with its lowest 32 atoms held, in a cell of 1.05 nm² by 25 Å, with a dipole correction. Its k-mesh is 2×2 shifted for structures and 3×3 for energies, which are extrapolated from a Gaussian smearing of 0.2 eV. Each energy had a search for lower electronic states. rev-vdW-DF2's also tested for a magnet, and the other methods have spin only where it found one. In a bond or a structure the slab's atoms are marked (s) and the layer's (l), and z is from the slab's highest atom under the layer alone. Atoms count as bonded within 1.22 times the sum of their covalent radii plus 0.1 Å, and hollows of different stacking aren't told apart. Wavenumbers are with the slab held still, so by the reduced mass the stretch of a bond to one of its atoms is too low, by up to about half where that atom is much the lighter. The layer is held still too, so the stretch of a heavy atom's bond to one of its light atoms can be several times too low. The layer's copies are spectators, and whatever the equation names is added to them. Every structure has that same count, which stay whole on the slab but are arranged anew, and its energy is taken against the layer alone, as its own search arranged it, which needn't be the lowest way. What is added can squeeze the spectators into the rest of a small cell, which can cost more than on a wide face at this coverage. Only a metal atom that is added, bare or in a complex, may bond to spectators, and not if one of its ligands is their like. Any other bond to one counts as another species, and so as another step. Whether such a layer would form, or last at a process's temperature, isn't tested here. Each reactant and product is at its lowest found, in a cell of its own with the whole layer. But Ni(CH2CHCH2)2* was sought by landing the free molecule, so a lower form may lie behind a barrier. A path may pass through such a form, and the values still count from the given one.", "the_layer_alone_in_rev-vdW-DF2": {"copies_by_their_bonds": {"I to 2 Ni": 3, "I to 1 Ni and 1 Si": 2}}, "search": "The learned potential PET-MAD began 18 scans and 40 guesses with the bonds half made, tried tops in 64 further arrangements of the spectators, and refined the lowest. DFT tried 3 of its lowest paths, and a lower one may exist. Moves between sites, of the spectators too, are taken to be faster than the step.", "known_errors": ["Against 15 barriers of small molecules on Ru, Rh, Ir and NiAl, derived from measurements (three are those of functionals that match molecular beams, one of them RPBE), the mean absolute error was 0.41 eV (46% of the mean size) in rev-vdW-DF2, 0.50 (55%) in r²SCAN+rVV10, 0.35 (39%) in optB88-vdW and 0.16 (18%) in RPBE. On average rev-vdW-DF2 put the 7 from the gas 0.56 eV (77%) too low, the 5 splittings on the surface 0.29 eV (31%) too low and the 3 recombinations 0.28 eV (22%) too high. In rev-vdW-DF2, 29 differences between them of over 0.2 eV (0.87 on average) were 58% off, and 86% had the right sign. So rev-vdW-DF2 missed our pass mark (0.2 eV and 25%, with differences under 50% off and 85% right in sign). RPBE met it. Trends between faces are barely tested. No measured case had a halogen, a precursor or a large ligand, or was on Mo or a silicide.", "In all 26 whole reactions that were checked against tabulated enthalpies (of metal halides, carbonyls and RuO₄), all four methods put the way from the gaseous precursor to the film too far uphill, by a mean 1.6 to 1.9 eV a molecule (47% to 57% of the mean size). Their spread doesn't show this error, and how it's shared among the steps is unknown.", "That check is of clean faces. Among spectators only two values were checked, water's binding among O on Ru and CO's barrier to burning among O on Rh (with 0.44 of a layer, against the measured 0.5), and the mean absolute error was 0.18 eV (20% of the mean size) in rev-vdW-DF2, 0.33 (37%) in r²SCAN+rVV10, 0.18 (21%) in optB88-vdW and 0.27 (30%) in RPBE. These are too few for a pass.", "A lower arrangement may exist. A fragment that is no step's reactant has seldom had such a start.", "Of 161 random states and tops on covered faces, a search twice as long from another seed found one lower by over 0.1 eV for 29 (18%), by 1.12 eV at most, and only a higher one for 25. It found one for 1 of the 2 that had none.", "In 14 random cases with no spin in the narrower cells, VASP's r²SCAN+rVV10 gave the saddles' heights over their two ends within 0.008 eV of this program's on average (1.0% of their mean size), and 0.04 eV at worst."], "outcome": "The top is a saddle that was converged on DFT's forces, with a negative curvature along its mode. DFT relaxations from its two sides gave the structures before and after it. Those could stop at 0.05 eV/Å, so either may be a shelf and no true minimum.", "top_above_the_reactants_eV": {"covered": {"rev-vdW-DF2": 0.92, "r²SCAN+rVV10": 0.73, "optB88-vdW": 1.09, "RPBE": 1.17, "range": "0.44 eV, 45% of their mean size (0.36 eV without RPBE)"}, "clean": {"rev-vdW-DF2": 0.75, "r²SCAN+rVV10": 0.75, "optB88-vdW": 0.83, "RPBE": 0.82}}, "top_above_the_free_molecule_eV": {"covered": {"rev-vdW-DF2": -0.21, "r²SCAN+rVV10": -0.46, "optB88-vdW": -0.12, "RPBE": 2.4, "range": "2.86 eV, 359% of their mean size (0.34 eV without RPBE)", "signs": "differ, but only by RPBE's"}, "clean": {"rev-vdW-DF2": -2.29, "r²SCAN+rVV10": -2.61, "optB88-vdW": -2.1, "RPBE": -0.55}}, "rise_of_the_top_from_the_clean_face_eV": {"rev-vdW-DF2": 2.09, "r²SCAN+rVV10": 2.15, "optB88-vdW": 1.98, "RPBE": 2.94, "range": "0.96 eV, 42% of their mean size (0.17 eV without RPBE)", "signs": "agree"}, "entrance": "PET-MAD pressed the molecule through the layer onto the slab and lifted it off in several ways, and DFT relaxed only the highest point of the lowest one or two, with the height of its centre held and springs that keep its bonds from stretching far, which can raise it. A point whose layer then moved by over 0.8 Å is passed over, so the easiest way in may be lower. It lay 4.1 Å from the slab, and at -0.32 eV against the free molecule in rev-vdW-DF2. So no clear barrier over the gas was seen, but the potential may hide one further in. The layer moved by up to 0.3 Å in that relaxation, so a point further in may lie higher.", "rates": {"about": "By transition-state theory, at kT/h over the highest in free energy of the top and the two sides, with no tunnelling, diffusion or count of equivalent paths. Where two fragments meet, a constant is per site, and is to be multiplied by both coverages. The adsorbate's atoms vibrate harmonically on a rigid slab, with imaginary modes and those under 50 cm⁻¹ raised to that, which understates the entropy of what is loosely bound. They leave out the layer's own vibrations and the entropy of its arrangements. The products apart have no energy here, so no rise to them is counted.", "°C": [200, 300, 400], "forward": {"rev-vdW-DF2_zero_point_change_to_the_top_eV": -0.16, "rev-vdW-DF2_prefactor_over_the_top_at_300_°C_per_s": "1.3e+12", "log10_rate_constant_per_s": {"rev-vdW-DF2": [3.9, 5.4, 6.4], "r²SCAN+rVV10": [6.0, 7.1, 7.8], "optB88-vdW": [2.2, 3.9, 5.2], "RPBE": [1.3, 3.2, 4.6], "range": [4.7, 3.9, 3.2], "range_without_RPBE": [3.8, 3.2, 2.6]}}, "from_the_gas": {"about": "Of an ideal gas that is trapped at every collision, and then either leaves or takes this step, on 15 sites a nm². It assumes a free way to where the path begins, which may be a ready hole in the layer, so the real chance may be orders of magnitude lower.", "collisions_per_site_and_s_at_10_Pa": [6800.0, 6200.0, 5700.0], "log10_chance_per_collision_if_the_way_in_is_free": {"rev-vdW-DF2": [-3.4, -3.8, -4.1], "r²SCAN+rVV10": [-0.8, -1.6, -2.2], "optB88-vdW": [-4.4, -4.6, -4.7], "RPBE": [-31.2, -26.7, -23.6], "range": [30.4, 25.1, 21.4], "range_without_RPBE": [3.6, 3.0, 2.5]}}}, "in_rev-vdW-DF2": {"apart": {"Ni(CH2CHCH2)2*": "Ni to 2 Ni and 1 Si; C to 1 Ni (×3); Ni to a spectator's I"}, "along_the_path": {"before": {"eV_against_the_top_on_the_structures_mesh": -0.69, "parting_C15–H16_Å": 1.11, "bonded": "Ni to 4 Ni and 1 Si; C to 1 Ni (×5); Ni to a spectator's I"}, "top": {"eV_against_the_top_on_the_structures_mesh": 0.0, "parting_C15–H16_Å": 1.88, "bonded": "Ni to 4 Ni and 1 Si; C to 1 Ni (×4); H to 1 Ni; Ni to a spectator's I"}, "after": {"eV_against_the_top_on_the_structures_mesh": -0.24, "parting_C15–H16_Å": 2.9, "bonded": "Ni to 4 Ni and 1 Si; C to 1 Ni (×3); C to 2 Ni; H to 2 Ni; Ni to a spectator's I"}}, "at_the_top": {"bonds_to_the_slab_Å": {"Ni1–Si(s)": [2.28], "Ni1–Ni(s)": [2.58, 2.61, 2.7, 2.77], "C2–Ni(s)": [2.03], "C10–Ni(s)": [2.04], "C13–Ni(s)": [2.06], "C15–Ni(s)": [2.08], "H16–Ni(s)": [1.48]}, "own_bonds_Å": {"Ni1–C5": 2.28, "C2–C5": 1.41, "Ni1–C7": 2.02, "C5–C7": 1.43, "C10–C13": 1.41, "Ni1–C15": 1.87, "C13–C15": 1.46}, "bader_charge_e": -0.24, "bader_charges_e": {"Ni1": 0.26, "C2": -0.15, "C5": -0.1, "C7": -0.12, "C10": -0.13, "C13": -0.12, "C15": -0.25}, "work_function_eV": {"the_layer_alone": 5.03, "with_it": 4.81}, "wavenumbers_cm-1": "519i 103 124 142 149 185 189 235 263 299 318 336 383 399 442 461 472 499 575 691 714 775 849 876 892 916 923 941 949 954 986 1009 1129 1189 1225 1240 1360 1376 1441 1446 1477 1879 2927 2967 3016 3032 3040 3042 3112 3115 3143", "to_the_nearest_spectators_Å": ["Ni1–I(l) 2.64", "H14–I(l) 2.53", "H3–I(l) 2.70"], "structure_Å": "Ni1 0.00 0.00 1.12; C2 -2.83 0.49 1.94; H3 -3.88 0.22 1.92; H4 -2.63 1.52 2.27; C5 -1.90 -0.51 2.28; H6 -2.21 -1.54 2.09; C7 -0.68 -0.33 2.99; H8 -0.23 -1.20 3.47; H9 -0.55 0.59 3.57; C10 0.15 -3.21 1.89; H11 0.28 -4.28 2.04; H12 -0.80 -2.81 2.25; C13 1.32 -2.45 1.76; H14 2.25 -3.02 1.80; C15 1.49 -1.01 1.62; H16 3.08 -0.98 0.62; H17 2.19 -0.53 2.32; Si(s) -0.19 -0.28 -1.14; Ni(s) 2.01 -0.65 -0.36; Ni(s) -0.60 1.93 -0.67; Ni(s) -2.35 0.17 0.00; Ni(s) 0.28 -2.51 -0.01; I(l) 0.16 2.58 1.68; I(l) 3.26 -5.25 2.46; I(l) -6.23 1.55 1.97"}}, "notes": ["Ni(CH2CHCH2)2* is bound differently on the clean face (Ni to 3 Ni and 2 Si; C to 1 Ni (×4); C to 2 Ni; H to 1 Ni), so the two faces' values are of unlike states.", "The two faces' tops are bound in unlike ways, so their difference includes a change of path.", "In RPBE the reactant lies above the free molecule at this structure, so barriers and rates from that state mean little there."], "run_times": ["a search for a fragment's layers with the learned potential PET-MAD (82 atoms): 1,012 s on 16 vCPUs (AMD EPYC).", "anneals by molecular dynamics, and relaxations with a learned potential, and not DFT (77 atoms): 121 s on one shared H100.", "relaxations with a learned potential, and not DFT (77 atoms): 2 s on one shared H100.", "rev-vdW-DF2 relaxation of a slab in our DFT code, 5 runs (77 atoms): 70 to 182 s each on 16 vCPUs (AMD EPYC, Intel Xeon).", "rev-vdW-DF2 single point on a slab in our DFT code, with a search for lower electronic states, 4 runs (77 to 94 atoms): 33 to 431 s each on 16 vCPUs (AMD EPYC, Intel Xeon).", "a search for a fragment's poses with the learned potential PET-MAD (89 atoms): 1,311 s on 16 vCPUs (AMD EPYC).", "a search for a step's saddles with the learned potential PET-MAD, 2 runs (89 to 94 atoms): 1,072 to 1,942 s each on 16 vCPUs (AMD EPYC, Intel Xeon).", "a search for a fragment's poses among spectators with the learned potential PET-MAD (94 atoms): 1,423 s on 16 vCPUs (Intel Xeon).", "rev-vdW-DF2 search for a saddle and its ends in our DFT code, with the learned potential PET-MAD choosing the steps (94 atoms): 836 s on 16 vCPUs (AMD EPYC).", "r²SCAN+rVV10 single point on a slab in our DFT code, with a search for lower electronic states, 2 runs (77 to 94 atoms): 251 to 502 s each on 16 vCPUs (Intel Xeon).", "optB88-vdW single point on a slab in our DFT code, with a search for lower electronic states, 2 runs (77 to 94 atoms): 53 to 177 s each on 16 vCPUs (Intel Xeon).", "RPBE single point on a slab in our DFT code, with a search for lower electronic states, 2 runs (77 to 94 atoms): 92 to 111 s each on 16 vCPUs (Intel Xeon).", "rev-vdW-DF2 force constants of an adsorbate by finite differences in our DFT code, 3 runs (94 atoms): 1,080 to 1,307 s each on 16 vCPUs (Intel Xeon)."]}